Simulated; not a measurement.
{"formula": "C10H16BrN3", "space_group": "Cc", "property": "band gap", "method": {"name": "HSE06, without phonons or spin–orbit coupling, but for the values that name the coupling", "program": "dft", "known_error": "In our tests on crystals of molecules or rare-gas atoms, HSE06's gap was 2 to 4.6 eV narrower than our G₀W₀'s and 3.8 narrower than one measured band gap, though 0.3 above one edge of absorption."}, "notes": ["Coordinates of k are in the reciprocal axes of the conventional cell."], "structure": {"cell": {"a": 10.169, "b": 11.779, "c": 10.255, "beta": 109.04}, "sites": [["C", "4a", 0, 0.0032, 0], ["C", "4a", 0.0214, 0.1658, 0.8118], ["C", "4a", 0.1217, 0.0672, 0.0294], ["C", "4a", 0.1308, 0.1489, 0.9339], ["C", "4a", 0.2275, 0.1231, 0.2798], ["C", "4a", 0.2398, 0.0497, 0.1615], ["C", "4a", 0.3538, 0.1082, 0.4078], ["C", "4a", 0.3899, 0.4795, 0.3787], ["C", "4a", 0.4005, 0.3986, 0.284], ["C", "4a", 0.4256, 0.1818, 0.646], ["H", "4a", 0.0314, 0.2281, 0.7376], ["H", "4a", 0.0427, 0.4553, 0.1267], ["H", "4a", 0.0782, 0.3996, 0.2915], ["H", "4a", 0.1333, 0.1, 0.3032], ["H", "4a", 0.2178, 0.2124, 0.2486], ["H", "4a", 0.2258, 0.1983, 0.9549], ["H", "4a", 0.2435, 0.0396, 0.6924], ["H", "4a", 0.2653, 0.2426, 0.4922], ["H", "4a", 0.2959, 0.4699, 0.8577], ["H", "4a", 0.3382, 0.0697, 0.1447], ["H", "4a", 0.318, 0.3057, 0.7041], ["H", "4a", 0.3155, 0.387, 0.1881], ["H", "4a", 0.3597, 0.0202, 0.4435], ["H", "4a", 0.4494, 0.1261, 0.3841], ["H", "4a", 0.4549, 0.2438, 0.8381], ["H", "4a", 0.4925, 0.4392, 0.073], ["N", "4a", 0.0325, 0.3903, 0.188], ["N", "4a", 0.3434, 0.1844, 0.5154], ["N", "4a", 0.4027, 0.2545, 0.7361], ["Br", "4a", 0.0963, 0.368, 0.5387]], "relaxed_in": "r²SCAN+rVV10", "starting_structure": "a measured one from the Crystallography Open Database"}, "values": {"band_gap_eV": 5.56, "gap_type": "indirect, but nearly direct", "valence_top_at": "zone-boundary point k = (0, 1, 0)", "conduction_bottom_at": "zone-boundary point k = (0.5, 0.5, 0)", "least_direct_gap_eV": 5.59, "least_direct_gap_at": "zone-boundary point k = (0, 1, 0)", "band_gap_with_spin_orbit_eV": 5.55}, "ground_state": {"method": "r²SCAN+rVV10", "program": "dft", "energy_above_hull_meV_per_atom": 100, "band_gap_eV": 4.78, "magnetic_order": "none"}, "notes_on_the_results": {"notes": ["The gap with spin–orbit coupling is HSE06's, less the 0.01 eV that the coupling takes from the gap in r²SCAN on this structure."]}, "run_times": {"this_property": ["HSE06 single point with band energies (60 atoms, 12 k-points, bands at 3 k-points): 33 s on 16 vCPUs (AMD EPYC).", "r²SCAN single point, 2 runs (60 atoms): 9 s (18 k-points) and 16 s (96 k-points) on 16 vCPUs (AMD EPYC).", "r²SCAN single point with band energies, 2 runs (60 atoms, 18 k-points): 19 s (bands at 30 k-points) and 30 s (bands at 48 k-points) on 16 vCPUs (AMD EPYC).", "r²SCAN+SOC single point with band energies (60 atoms, 18 k-points, with a search for the band edges over many further k-points): 89 s on 16 vCPUs (AMD EPYC).", "Together these used 52 vCPU-minutes.", "Of these, the runs added for a study of the band edges with spin–orbit coupling (methods run: r²SCAN, r²SCAN+SOC) used 43 vCPU-minutes.", "A calculation may also rest on runs that weren't added for it."]}}